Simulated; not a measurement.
{"formula": "C9H14F6N3P", "space_group": "P-1", "property": "orbital make-up of the electronic states", "method": {"name": "r²SCAN+rVV10, with Löwdin's projections of the states", "program": "our DFT code", "known_error": "In our tests on 61 crystals, our DFT code and VASP agreed within 0.05 eV on a centre and 1 point on a share nine times in ten, but another choice of orbitals often changes a share by 10 to 60% of itself, and typically moves a centre by 0.1 eV, or by 0.3 for an early metal's d and 0.7 for a metal's p."}, "notes": ["Our DFT code projects the states on free atoms' orbitals, made orthogonal by Löwdin's method, and our own script averages over energy, so counts and shares are approximate.", "A shell's centre is the mean energy of the middle 80% of its filled states, over all its element's atoms, and its marks are the means around their 10% and 90% points. Its count includes its share of the bonds, so a formally empty shell has one too.", "What a shell has below the lowest energy that is counted, as in the 2s bands of N, O and F, is left out, so its count can be short.", "Energies are from the valence-band top, and states are counted down to −12 eV. A shell may have gaps between its marks, so its centre is a mean and needn't be a level. Weight in a distant band can pull a mark far out, and the centre too.", "The shares of the highest filled and the lowest empty state are means over any states that are degenerate with them. Those within 0.3 eV can differ, since a flatter band nearby can outweigh that state.", "The rest of the states lies in shells that aren't named, such as most elements' outer s, or in no orbital, as between the atoms.", "The remaining notes are on the crystal's structure and ground state.", "In a crystal of molecules, the gap in r²SCAN+rVV10 was typically 35 to 45% narrower than by G₀W₀ in our tests."], "values": {"filled_shells": {"C 2p": {"electrons_per_atom": 2.8, "centre_eV": -4.79, "lower_mark_eV": -8.3, "upper_mark_eV": -1.5}, "H 1s": {"electrons_per_atom": 0.6, "centre_eV": -5.02, "lower_mark_eV": -8.8, "upper_mark_eV": -2.4}, "P 3p": {"electrons_per_atom": 0.8, "centre_eV": -7.61, "lower_mark_eV": -7.7, "upper_mark_eV": -7.3}, "N 2p": {"electrons_per_atom": 3.2, "centre_eV": -4.31, "lower_mark_eV": -9.3, "upper_mark_eV": -1.5}, "F 2p": {"electrons_per_atom": 5.6, "centre_eV": -4.48, "lower_mark_eV": -7.8, "upper_mark_eV": -2.5}}, "shares_within_0.3_eV_of_the_valence_band_top_percent": {"C 2p": 87, "N 2p": 7, "H 1s": 5, "the rest": 1}, "shares_within_0.3_eV_of_the_conduction_band_bottom_percent": {"C 2p": 50, "N 2p": 32, "H 1s": 12, "the rest": 6}, "shares_of_the_highest_filled_state_percent": {"C 2p": 87, "N 2p": 7, "H 1s": 5, "F 2p": 1, "the rest": 1}, "shares_of_the_lowest_empty_state_percent": {"C 2p": 49, "N 2p": 31, "H 1s": 14, "the rest": 7}}, "structure": {"cell": {"a": 8.34, "b": 8.661, "c": 9.305, "alpha": 74.78, "beta": 66.64, "gamma": 77.41}, "sites": [["C", "2i", 0.0921, 0.2022, 0.2786], ["C", "2i", 0.0773, 0.8547, 0.6288], ["C", "2i", 0.1213, 0.2489, 0.1005], ["C", "2i", 0.3043, 0.2986, 0.0032], ["C", "2i", 0.2977, 0.5012, 0.7553], ["C", "2i", 0.3054, 0.4918, 0.6092], ["C", "2i", 0.3494, 0.2424, 0.7408], ["C", "2i", 0.358, 0.262, 0.4691], ["C", "2i", 0.385, 0.0654, 0.7766], ["H", "2i", 0.0236, 0.3497, 0.0797], ["H", "2i", 0.1041, 0.1477, 0.0609], ["H", "2i", 0.0955, 0.3058, 0.3234], ["H", "2i", 0.1929, 0.1053, 0.3014], ["H", "2i", 0.2625, 0.1776, 0.5089], ["H", "2i", 0.2779, 0.6025, 0.8099], ["H", "2i", 0.2866, 0.0117, 0.7628], ["H", "2i", 0.2899, 0.5835, 0.5103], ["H", "2i", 0.324, 0.4021, 0.0374], ["H", "2i", 0.3358, 0.3601, 0.376], ["H", "2i", 0.382, 0.0216, 0.8981], ["H", "2i", 0.4081, 0.2009, 0.016], ["H", "2i", 0.491, 0.1991, 0.4253], ["H", "2i", 0.5148, 0.0271, 0.6934], ["P", "2i", 0.1751, 0.7282, 0.1748], ["N", "2i", 0.2145, 0.8966, 0.5576], ["N", "2i", 0.325, 0.3454, 0.835], ["N", "2i", 0.3378, 0.3307, 0.6029], ["F", "2i", 0.0256, 0.8707, 0.1437], ["F", "2i", 0.0654, 0.5955, 0.1746], ["F", "2i", 0.0743, 0.7118, 0.3653], ["F", "2i", 0.2784, 0.7418, 0.9837], ["F", "2i", 0.2876, 0.8602, 0.1733], ["F", "2i", 0.3271, 0.5851, 0.2052]], "relaxed_in": "r²SCAN+rVV10", "starting_structure": "a measured one from the Crystallography Open Database"}, "ground_state": {"method": "r²SCAN+rVV10", "program": "our DFT code", "energy_above_hull_meV_per_atom": 149, "magnetic_order": "none"}, "notes_on_the_results": {"notes": ["The remaining notes are on the crystal's structure and ground state.", "Its volume ends 9% smaller than in the measured structure from which it began. The calculation leaves out thermal and zero-point expansion."]}, "run_times": {"this_property": ["Our DFT code, r²SCAN+rVV10 single point with density of states (66 atoms, 36 k-points, 392-point k-mesh for the density of states): 2.9 min on 16 vCPUs (Intel Xeon)."]}}